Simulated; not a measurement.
{"formula": "Rh2Ge3Se3", "space_group": "R-3", "property": "point defect", "of": {"defect": "Cl on Se's site", "site": ["Se", "18f", 0.0242, 0.1866, 0.3338]}, "method": {"name": "r²SCAN supercell at one k-point, searched from several starting structures in PBEsol, corrected for its size, and set against HSE06's band edges", "program": "VASP 6.6.1, with our DFT code for the band edges and the permittivity, and pydefect 0.10.1 for the correction"}, "notes": ["Cl₂ is taken as no richer than at 1000 K and 1 bar, and all else is at 0 K.", "Only the nearest neighbours are listed, so longer bonds may be left out."], "caution": "Some of these results are doubtful; see the notes after them.", "structure": {"cell": {"a": 12.125, "c": 14.93}, "sites": [["Rh", "6c", 0, 0, 0.2469], ["Rh", "18f", 0.0011, 0.4973, 0.2491], ["Ge", "18f", 0.0106, 0.174, 0.8391], ["Ge", "18f", 0.0587, 0.6036, 0.106], ["Se", "18f", 0.0242, 0.1866, 0.3338], ["Se", "18f", 0.0509, 0.597, 0.5966]], "relaxed_in": "r²SCAN", "starting_structure": "a calculated one from the Materials Project"}, "values": {"host_band_gap_eV": 0.97, "stable_charges": [1, 0], "transition_levels": [{"charges": "+1/0", "above_valence_band_eV": 0.93, "below_conduction_band_eV": 0.04, "kind": "shallow donor"}], "formation_energy_with_fermi_level_at_valence_band_top_eV": {"+1": 0.74, "0": 1.67}, "formation_energy_with_fermi_level_in_mid_gap_eV": 1.22, "growth_for_these_energies": {"favours_the_defect": "most", "chemical_potentials_from_elements_at_0_K_eV": {"Cl": -1.37, "Se": -0.73}, "in_equilibrium_with": ["elemental Ge", "solid GeCl₄ from the Materials Project", "solid RhGe from the Materials Project"]}}, "ground_state": {"method": "r²SCAN", "program": "our DFT code", "energy_above_hull_meV_per_atom": 0, "magnetic_order": "none"}, "notes_on_the_results": {"notes": ["Charges from +1 to −1 were calculated, in a supercell of 64 atoms whose images lie 12.1 Å apart. There, at one mean-value k-point, away from Γ, VASP relaxed eleven defect structures with PBEsol, and then, with r²SCAN, the best at each charge that the defect held. A relaxation stops, often at its first step in the second functional, once it is predicted to gain under 4 meV more in the first or 8 meV in the second, and that gain is counted. One that runs out of steps may have up to 50 meV left. The size correction (after Kumagai and Oba) uses a static permittivity of 22. Of two sites it is on the one that is lowest at a charge of +1, by 0.01 eV in PBEsol. Its other charges were started only there, and on another site its levels may differ.", "Aligned by the mean electrostatic potential, HSE06's valence-band top lies 0.12 eV below r²SCAN's, and its conduction-band bottom 0.21 eV above r²SCAN's, whose gap is 0.65 eV with the supercell's settings. Unless it is said below, a deep level stays put while those edges move, so its depth changes by that edge's shift.", "The level (+1/0) is shallow: no deeper state of its electron was found by a search that began in PBEsol, and a hydrogen-like model with a calculated band mass of 1.3 free-electron masses binds it by roughly 0.038 eV.", "At a charge of +1, it has 2 Rh at 2.48 to 2.53 Å and 1 Ge at 2.55 Å, where Se had 2 Rh at 2.50 to 2.55 Å and 2 Ge at 2.52 to 2.68 Å (of which 1 Ge is now 3.14 Å away).", "This method can miss carriers that trap themselves on low-spin Co in its oxides, so it may miss one on Rh here, and a shallow level may in truth be deep. At a charge of −1 the extra electrons spread widely from each of the search's usual starting structures that settled in PBEsol, whose conduction band lies too low. So four distorted starting structures were relaxed again at a k-point where that band lies 0.09 eV higher. None gave a settled structure with those electrons localised in the gap. A DX centre isn't ruled out.", "The remaining notes are on the crystal's structure and ground state.", "At its size, the gap in r²SCAN is typically 20 to 40% too narrow, by our tests, and can be under half the real one."], "on_the_method": {"known_error": "Twenty donors' levels were 0.15 eV from measured ones on average, but the seven deeper than 0.1 eV were 0.4 off and the worst 1.4; formation energies were 0.5 eV off for Schottky and Frenkel pairs, nearly all in halides, and a like calculation of neutral oxygen vacancies was 0.8 eV off."}}, "run_times": {"this_property": ["Our DFT code, r²SCAN single point (32 atoms, 3×3×3 k-mesh): 26 s on 4 vCPUs (AMD EPYC).", "Our DFT code, HSE06 single point with band energies (32 atoms, 32 k-points, bands at 1 k-point): 5.1 min on 32 vCPUs (AMD EPYC).", "Our DFT code, HSE06 single point (32 atoms, 32 k-points): 3.8 min on 32 vCPUs (AMD EPYC).", "Our DFT code, r²SCAN single point with band energies (32 atoms, 32 k-points, bands at 4 k-points): 14 s on 16 vCPUs (AMD EPYC).", "Our DFT code, r²SCAN DFPT Γ-point phonons, permittivity and Born charges with their ground state (32 atoms, 54 k-points, further k-points of its own for the field's response): 10 min on 16 vCPUs (AMD EPYC).", "pydefect, finite-size charge corrections, 10 runs: 2 to 4 s each on 4 vCPUs (AMD EPYC), summing to 25 s.", "Its runs, timed or not, include those on the perfect crystal, and any on an element, but not those behind its hull of competing phases."]}}